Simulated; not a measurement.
{"formula": "CuHg(SeO3)2", "space_group": "P2_1/c", "property": "an insulator's band gap by Slater's half-occupation idea, a semilocal stand-in for GW", "method": {"name": "the DFT-1/2 method, starting from the crystal as relaxed in r²SCAN", "program": "VASP 6.6.1; Quantum ESPRESSO 7.5 for the free atoms' tabulated potentials", "run_in": "PBEsol-1/2", "in_general": "Ferreira, Marques and Teles's method (2008) adds to PBEsol the change in an atom's potential on losing half an electron, cut off to give the widest gap. It is self-consistent, without spin–orbit coupling. Against Tran and Blaha's measured gaps (2017), ours average 0.3 eV too wide for 32 semiconductors (at worst 1.0), and too narrow for five wide-gap oxides (0.5), seven wide-gap halides (1.0), and copper(I) oxide and halides (0.9). Quantum ESPRESSO's atomic code gives that change in the potential, and VASP the levels. Our own scripts trim the change, add it to the PAW data, choose the shells and radii, and find the band edges.", "caveats": ["The method is poor for magnets. In our tests the gaps of Fe₂O₃, MnO and NiO lay 0.6, 1.6 and 3.3 eV under the measured ones, Cr₂O₃'s wasn't widened, and CoO's and EuO's stayed closed. Both spins have the same correction here, but Doumont, Tran and Blaha (2019) did little better on the first five with one that depends on the spin. It can also err the other way: ferromagnetic GdN got a least direct gap of 1.9 eV, for a measured optical gap of 0.9 (Trodahl et al., 2007).", "Its base functional and its rule for d shells were kept here partly because the alternatives overshot measured gaps further, and this crystal may have been among those compared."]}, "notes": ["The method is poor for magnets. In our tests the gaps of Fe₂O₃, MnO and NiO lay 0.6, 1.6 and 3.3 eV under the measured ones, Cr₂O₃'s wasn't widened, and CoO's and EuO's stayed closed. Both spins have the same correction here, but Doumont, Tran and Blaha (2019) did little better on the first five with one that depends on the spin. It can also err the other way: ferromagnetic GdN got a least direct gap of 1.9 eV, for a measured optical gap of 0.9 (Trodahl et al., 2007)."], "caution": "Some of these results are doubtful; see the notes after them.", "structure": {"cell": {"a": 7.568, "b": 10.494, "c": 7.494, "beta": 94.72}, "sites": [["Cu", "4e", 0.1837, 0.0845, 0.4796], ["Hg", "4e", 0.2402, 0.0576, 0.0111], ["Se", "4e", 0.0673, 0.7188, 0.7452], ["Se", "4e", 0.4487, 0.6051, 0.1876], ["O", "4e", 0.0376, 0.6215, 0.922], ["O", "4e", 0.0458, 0.6132, 0.5692], ["O", "4e", 0.1356, 0.2087, 0.285], ["O", "4e", 0.2895, 0.0111, 0.7033], ["O", "4e", 0.367, 0.014, 0.3427], ["O", "4e", 0.4916, 0.6358, 0.4102]], "relaxed_in": "r²SCAN", "starting_structure": "a measured one from the Crystallography Open Database"}, "values": {"band_gap_in_PBEsol-1/2_in_eV": 1.24, "excess_of_the_least_direct_gap_over_the_band_gap_in_PBEsol-1/2_in_eV": 0}, "notes_on_the_results": {"notes": ["Band gap in PBEsol-1/2, by VASP, on the structure and in the magnetic order that r²SCAN gave: 1.24 eV, direct. That is in the zone of the magnetic cell, which is twice as large as the crystal's primitive cell and folds its bands. It began from free atoms with the ground state's moments, so a shell that has a choice of orbitals may have filled others than the ground state's.", "In plain PBEsol, the valence top's projection on the atoms' orbitals is 47% O p and 47% Cu d. Half an electron was taken from O 2p.", "The radii were scanned on a coarser k-mesh, where plain PBEsol gives a gap of 0.81 eV. With O 2p's potential cut off at 0.83, 0.97 and 1.14 Å, the gap is 1.11, 1.23 and 1.20 eV, against 0.81 without it, so 1.03 Å was taken, at the peak of a curve through those. With Cu 3d's potential cut off at 0.45, 0.53 and 0.61 Å, the gap is 1.16, 1.12 and 1.06 eV, against 1.24 without it, so it was left out.", "With the correction, the projection is 80% Cu d and 17% O p at the valence top, and 74% Cu d and 21% O p at the conduction bottom. Both edges have much Cu d in them. The correction lowers all of a shell's orbitals alike, so the method is unreliable for such a gap.", "Band gap in r²SCAN itself, by our DFT code in the ground state: 1.72 eV, direct.", "Moments within atomic spheres in PBEsol-1/2: Cu 0.72 μB (r²SCAN has 0.68)."], "on_the_method": {"caveats": ["Band gap in PBEsol-1/2, by VASP, on the structure and in the magnetic order that r²SCAN gave: 1.24 eV, direct. That is in the zone of the magnetic cell, which is twice as large as the crystal's primitive cell and folds its bands. It began from free atoms with the ground state's moments, so a shell that has a choice of orbitals may have filled others than the ground state's.", "With the correction, the projection is 80% Cu d and 17% O p at the valence top, and 74% Cu d and 21% O p at the conduction bottom. Both edges have much Cu d in them. The correction lowers all of a shell's orbitals alike, so the method is unreliable for such a gap."]}}, "run_times": {"this_calculation": ["VASP, PBEsol-1/2 ground state and band-edge search, with the coarser runs that choose the correction (80 atoms, 12 k-points, spin-polarised): 5.9 h on 60 vCPUs (Intel Xeon)."]}}